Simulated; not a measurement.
{"material": "amorphous Al₀.₇Sc₀.₃O₁.₂₉N₀.₁₄ on Ga₂AsP", "family": "amorphous insulators on silicon, germanium and other cubic channels", "design": {"channel": "Ga2AsP", "host": "Al", "guest": "Sc", "share": 0.3, "nitrogen": 0.1}, "what": "one periodic stack of amorphous Al₀.₇Sc₀.₃O₁.₂₉N₀.₁₄ and Ga₂AsP(001), with two interfaces", "formula": "Al42Ga48Sc18As20N10O87P20", "method": "A stack is periodic, with two abrupt interfaces on Ga₂AsP(001), and has no native oxide, interlayer, hydrogen or fixed charge. Both of the channel's faces end in Ga. The insulator has just enough extra anions to take the electrons of the faces' cut bonds. The channel is an unstrained, ordered cell of eight atoms, and not a random alloy. The insulator was melted and quenched between the faces by the learned potential PET-MAD, with every mass set to 25 u, under restraints that keep the channel whole, its back bonds free of anions, the anions apart and the film unpolarised. Then r²SCAN relaxed it for up to about eight steps at one k-point, with the channel's inner planes held, and lined up the two sides by the potentials at their atoms. The insulator's edges are medians over 6 cells of the glass alone, which PET-MAD quenched and r²SCAN relaxed. They are from PBE0 with 1/ε∞ of exact exchange, in one snapshot of PET-MAD's zero-point and 300 K vibrations. The channel's edges are HSE06's at r²SCAN's lattice, with the valence edge raised as spin–orbit coupling raises r²SCAN's. The code is our DFT code, but for the channel's lattice and spin–orbit shift and the glass's ε∞, which are VASP's.", "check_against_measurements": {"summary": "This method failed its check, against internal photoemission from one group on 12 channels and photoemission from seven groups on silicon. Between channels, a change in the insulator's conduction edge over the channel's valence edge was 0.68 eV off (root mean square), where 0.5 was allowed and predicting no change gives 0.70. A change of insulator was 0.69 eV off for electrons, against 0.64, and 0.87 for holes, against 0.92. Without silica, both were about twice as far off as predicting no change. Against internal photoemission, the conduction edges of insulators other than silica lay 0.5 eV too low on silicon, on average, and 0.5 eV too high on germanium. Barriers for holes were 0.7 eV too high on average, and Al₂O₃'s and HfO₂'s on silicon 0.9 to 2.3 eV too high. Nine of the alloy channels weren't compared, SiGe among them. The channel's gap, which the barrier for electrons subtracts, is unchecked, as are the density, the permittivity and the bonds.", "properties": {}}, "caveats": ["The potential feels no long-range field, and it sets where the ions near the interface end up, and so the interface's dipole. Melting eight pairs again in r²SCAN moved their mean barriers by up to 0.7 eV, and the standard errors leave that out.", "A stack has a gap if r²SCAN gives it over 0.3 eV at its one k-point. The others are averaged in, and the mean is unsound if they are the majority.", "By our own rule, a cell is partly crystallised if its cations' strongest Bragg peak is over half a perfect crystal's. Glassy ones have 0.15 to 0.4 of it, and some lie between.", "The hybrid's gaps of these glasses can miss those of real films by about 2 eV either way. Silica's is 9.9 eV against a measured 8.9 (Afanas'ev and Stesmans, 2000)."], "this_stack": {"electron_barrier_ev": 1.4, "hole_barrier_ev": 2.752, "r2scan_gap_at_one_k_point_ev": 1.797}, "mean_of_all_stacks": {"electron_barrier_ev": 1.739, "hole_barrier_ev": 2.416, "percent_with_a_gap": 100.0}, "partly_crystallised": false, "strongest_bragg_peak_of_the_cations": 0.202, "mean_atom_of_the_channel_faces": {"bonds_to_insulator_anions": 2.0, "bonds_to_insulator_cations": 0.438, "bonds_along_the_face": 0.0, "share_with_under_four_bonds": 0.062}, "largest_force_left_ev_angstrom": 0.087, "quench_ps": 13.8, "structure_from_learned_potential": {"lattice_angstrom": [[11.115, 0.0, 0.0], [0.0, 11.115, 0.0], [0.0, 0.0, 31.216]], "sites_fractional": [["Ga", 0.0282, 0.9935, 0.4477], ["Ga", 0.2357, 0.2252, 0.4495], ["Ga", 0.0051, 0.4879, 0.4562], ["Ga", 0.2608, 0.7879, 0.446], ["Ga", 0.5072, 0.9869, 0.4433], ["Ga", 0.7693, 0.2917, 0.4442], ["Ga", 0.5127, 0.5029, 0.4434], ["Ga", 0.7261, 0.7349, 0.4401], ["P", 0.1252, 0.3699, 0.4069], ["As", 0.3837, 0.1292, 0.4027], ["P", 0.1324, 0.8816, 0.397], ["As", 0.3664, 0.6266, 0.4048], ["P", 0.6319, 0.3832, 0.3975], ["As", 0.8772, 0.1228, 0.408], ["P", 0.6259, 0.873, 0.3965], ["As", 0.8879, 0.6242, 0.4056], ["Ga", 0.0037, 0.2477, 0.3592], ["Ga", 0.2548, 0.0087, 0.3553], ["Ga", 0.0057, 0.7499, 0.357], ["Ga", 0.2433, 0.4987, 0.3591], ["Ga", 0.5083, 0.2531, 0.3562], ["Ga", 0.75, 0.0043, 0.3571], ["Ga", 0.4977, 0.7452, 0.3564], ["Ga", 0.7552, 0.509, 0.3561], ["P", 0.125, 0.125, 0.3116], ["As", 0.375, 0.375, 0.3116], ["P", 0.125, 0.625, 0.3116], ["As", 0.375, 0.875, 0.3116], ["P", 0.625, 0.125, 0.3116], ["As", 0.875, 0.375, 0.3116], ["P", 0.625, 0.625, 0.3116], ["As", 0.875, 0.875, 0.3116], ["Ga", 0.0044, 0.0, 0.2671], ["Ga", 0.2456, 0.25, 0.2671], ["Ga", 0.0044, 0.5, 0.2671], ["Ga", 0.2456, 0.75, 0.2671], ["Ga", 0.5044, 0.0, 0.2671], ["Ga", 0.7456, 0.25, 0.2671], ["Ga", 0.5044, 0.5, 0.2671], ["Ga", 0.7456, 0.75, 0.2671], ["P", 0.125, 0.375, 0.2225], ["As", 0.375, 0.125, 0.2225], ["P", 0.125, 0.875, 0.2225], ["As", 0.375, 0.625, 0.2225], ["P", 0.625, 0.375, 0.2225], ["As", 0.875, 0.125, 0.2225], ["P", 0.625, 0.875, 0.2225], ["As", 0.875, 0.625, 0.2225], ["Ga", 0.0044, 0.25, 0.178], ["Ga", 0.2456, 0.0, 0.178], ["Ga", 0.0044, 0.75, 0.178], ["Ga", 0.2456, 0.5, 0.178], ["Ga", 0.5044, 0.25, 0.178], ["Ga", 0.7456, 0.0, 0.178], ["Ga", 0.5044, 0.75, 0.178], ["Ga", 0.7456, 0.5, 0.178], ["P", 0.125, 0.125, 0.1335], ["As", 0.375, 0.375, 0.1335], ["P", 0.125, 0.625, 0.1335], ["As", 0.375, 0.875, 0.1335], ["P", 0.625, 0.125, 0.1335], ["As", 0.875, 0.375, 0.1335], ["P", 0.625, 0.625, 0.1335], ["As", 0.875, 0.875, 0.1335], ["Ga", 0.9997, 0.0076, 0.0856], ["Ga", 0.2404, 0.2483, 0.0887], ["Ga", 0.0017, 0.5014, 0.0863], ["Ga", 0.2371, 0.7557, 0.0899], ["Ga", 0.5062, 0.0012, 0.0901], ["Ga", 0.7511, 0.2435, 0.0894], ["Ga", 0.507, 0.4974, 0.0906], ["Ga", 0.7489, 0.7496, 0.0896], ["P", 0.1282, 0.377, 0.0396], ["As", 0.3744, 0.1252, 0.0457], ["P", 0.1251, 0.8738, 0.0401], ["As", 0.3825, 0.6384, 0.0519], ["P", 0.6273, 0.3699, 0.0446], ["As", 0.8858, 0.1477, 0.0418], ["P", 0.6256, 0.8743, 0.0467], ["As", 0.8811, 0.6366, 0.0397], ["Ga", 0.051, 0.2942, 0.9734], ["Ga", 0.2824, 0.9695, 0.0015], ["Ga", 0.9874, 0.7827, 0.988], ["Ga", 0.283, 0.4967, 0.0097], ["Ga", 0.4784, 0.2701, 0.0013], ["Ga", 0.7594, 0.9974, 0.0102], ["Ga", 0.5083, 0.749, 0.002], ["Ga", 0.7042, 0.5447, 0.0117], ["O", 0.6475, 0.1299, 0.5882], ["O", 0.6008, 0.2715, 0.6491], ["O", 0.2151, 0.8109, 0.5044], ["O", 0.4517, 0.4302, 0.4887], ["Al", 0.9325, 0.325, 0.7987], ["Al", 0.2145, 0.736, 0.6215], ["Sc", 0.0557, 0.2087, 0.8937], ["N", 0.3205, 0.4528, 0.7912], ["Al", 0.0085, 0.4817, 0.8787], ["Sc", 0.6814, 0.1232, 0.5262], ["O", 0.2852, 0.4724, 0.5566], ["Sc", 0.1554, 0.9961, 0.7378], ["O", 0.4831, 0.9906, 0.781], ["O", 0.9833, 0.1549, 0.9504], ["N", 0.1706, 0.5343, 0.8805], ["Al", 0.0389, 0.005, 0.6409], ["O", 0.4279, 0.0457, 0.8884], ["O", 0.667, 0.8441, 0.7364], ["Al", 0.2718, 0.438, 0.917], ["O", 0.3152, 0.0369, 0.7102], ["O", 0.6986, 0.055, 0.9569], ["O", 0.1357, 0.1008, 0.4737], ["Sc", 0.3836, 0.444, 0.6144], ["Al", 0.9172, 0.7345, 0.8898], ["Sc", 0.4903, 0.7318, 0.6092], ["Al", 0.2739, 0.7748, 0.8374], ["O", 0.9248, 0.0898, 0.6155], ["Al", 0.7931, 0.3773, 0.5267], ["O", 0.2732, 0.0256, 0.9458], ["O", 0.8522, 0.6421, 0.6196], ["Al", 0.0767, 0.8361, 0.5363], ["O", 0.0625, 0.0894, 0.6938], ["O", 0.9114, 0.695, 0.7732], ["O", 0.9886, 0.3705, 0.9176], ["O", 0.62, 0.6651, 0.8783], ["Sc", 0.6224, 0.6829, 0.5246], ["O", 0.7291, 0.5088, 0.548], ["O", 0.3186, 0.0111, 0.5473], ["O", 0.462, 0.6601, 0.7454], ["O", 0.511, 0.8384, 0.9004], ["Sc", 0.6131, 0.4287, 0.6767], ["O", 0.8198, 0.1829, 0.6894], ["Al", 0.706, 0.166, 0.7277], ["N", 0.0325, 0.4572, 0.816], ["Al", 0.1052, 0.3221, 0.6033], ["O", 0.08, 0.9973, 0.5497], ["O", 0.6914, 0.282, 0.497], ["N", 0.4235, 0.4452, 0.6926], ["O", 0.7789, 0.4283, 0.6367], ["O", 0.0235, 0.2205, 0.8281], ["O", 0.694, 0.5976, 0.7129], ["O", 0.1645, 0.693, 0.8087], ["Al", 0.6532, 0.9103, 0.6812], ["O", 0.1829, 0.0596, 0.6264], ["O", 0.7795, 0.3132, 0.8174], ["Al", 0.7159, 0.5638, 0.6017], ["O", 0.414, 0.4149, 0.9778], ["O", 0.881, 0.9096, 0.9807], ["Sc", 0.7799, 0.2285, 0.6238], ["Al", 0.3749, 0.9132, 0.9205], ["O", 0.2185, 0.141, 0.8733], ["O", 0.4706, 0.194, 0.9491], ["N", 0.0273, 0.7235, 0.9338], ["O", 0.7373, 0.8009, 0.4962], ["O", 0.1058, 0.8174, 0.7368], ["O", 0.0598, 0.4711, 0.5906], ["Al", 0.372, 0.3553, 0.7382], ["Al", 0.6576, 0.8178, 0.877], ["O", 0.8301, 0.4883, 0.7703], ["O", 0.5645, 0.5347, 0.6249], ["Al", 0.6935, 0.5317, 0.8663], ["O", 0.2315, 0.2907, 0.7215], ["O", 0.9613, 0.6106, 0.6955], ["O", 0.1419, 0.7053, 0.5721], ["Al", 0.6381, 0.9474, 0.7786], ["Al", 0.36, 0.8718, 0.5204], ["O", 0.4139, 0.5491, 0.9065], ["N", 0.5911, 0.4928, 0.8149], ["O", 0.2006, 0.2883, 0.9417], ["Al", 0.1869, 0.5314, 0.8203], ["O", 0.4418, 0.2208, 0.7579], ["Sc", 0.1596, 0.2875, 0.778], ["Al", 0.9557, 0.1188, 0.5606], ["Al", 0.7058, 0.1722, 0.827], ["Sc", 0.4923, 0.3697, 0.8551], ["O", 0.879, 0.3926, 0.4774], ["O", 0.3942, 0.8802, 0.465], ["O", 0.2669, 0.9263, 0.8286], ["O", 0.5398, 0.7906, 0.6718], ["O", 0.9838, 0.8709, 0.4855], ["O", 0.9902, 0.2848, 0.748], ["Al", 0.1454, 0.5525, 0.5507], ["N", 0.5928, 0.6169, 0.9764], ["O", 0.3276, 0.8493, 0.6166], ["O", 0.0832, 0.5534, 0.5003], ["Al", 0.6936, 0.4096, 0.7799], ["Al", 0.3151, 0.0005, 0.6042], ["Sc", 0.8664, 0.022, 0.9289], ["O", 0.3478, 0.6239, 0.6255], ["O", 0.2176, 0.1175, 0.7861], ["Al", 0.9711, 0.2231, 0.6959], ["Sc", 0.2598, 0.1777, 0.6669], ["O", 0.3971, 0.8559, 0.9758], ["O", 0.9715, 0.7992, 0.8421], ["Al", 0.3709, 0.3615, 0.5276], ["O", 0.1881, 0.6666, 0.6739], ["O", 0.2242, 0.5512, 0.9588], ["Sc", 0.9442, 0.5013, 0.6402], ["N", 0.7357, 0.0823, 0.78], ["Al", 0.5222, 0.4991, 0.9441], ["O", 0.6637, 0.3223, 0.7355], ["Al", 0.0586, 0.7412, 0.6901], ["Sc", 0.8596, 0.9571, 0.8328], ["Al", 0.9119, 0.5736, 0.81], ["O", 0.0909, 0.2167, 0.5607], ["O", 0.5724, 0.0328, 0.4927], ["O", 0.6846, 0.8743, 0.8259], ["O", 0.5574, 0.205, 0.8465], ["O", 0.012, 0.9586, 0.7887], ["Al", 0.3181, 0.1739, 0.9185], ["O", 0.8437, 0.0423, 0.5265], ["Sc", 0.3799, 0.0794, 0.8245], ["Al", 0.5901, 0.7141, 0.7188], ["O", 0.7518, 0.0901, 0.8734], ["Al", 0.1736, 0.6604, 0.9205], ["O", 0.6178, 0.6217, 0.463], ["O", 0.6557, 0.7108, 0.5853], ["O", 0.4054, 0.6865, 0.8308], ["O", 0.4625, 0.7702, 0.5441], ["Al", 0.4527, 0.0778, 0.7331], ["N", 0.0326, 0.8402, 0.6449], ["O", 0.6178, 0.4285, 0.9033], ["O", 0.2891, 0.7705, 0.8975], ["Al", 0.854, 0.8865, 0.5173], ["O", 0.5959, 0.0542, 0.7049], ["O", 0.3567, 0.3225, 0.8897], ["N", 0.8615, 0.5765, 0.8673], ["O", 0.248, 0.3218, 0.6282], ["Al", 0.8423, 0.608, 0.7309], ["O", 0.7732, 0.8827, 0.649], ["O", 0.8019, 0.8473, 0.8979], ["Al", 0.4498, 0.5711, 0.7927], ["Al", 0.5194, 0.2016, 0.6078], ["O", 0.9207, 0.8218, 0.5625], ["O", 0.8497, 0.2646, 0.5629], ["Al", 0.0356, 0.7927, 0.7882], ["Sc", 0.5899, 0.1147, 0.9102], ["O", 0.4075, 0.1087, 0.6295], ["Al", 0.8815, 0.8006, 0.6182], ["Sc", 0.3523, 0.6097, 0.6923], ["O", 0.2832, 0.2405, 0.5072], ["O", 0.4555, 0.3125, 0.5739], ["Al", 0.1883, 0.1117, 0.5296], ["Al", 0.4584, 0.6886, 0.8849], ["O", 0.9815, 0.0298, 0.8773], ["Sc", 0.1175, 0.0372, 0.8336], ["O", 0.0058, 0.3144, 0.6509]]}, "structure_after_r2scan": {"lattice_angstrom": [[11.115, 0.0, 0.0], [0.0, 11.115, 0.0], [0.0, 0.0, 31.216]], "sites_fractional": [["Ga", 0.0242, 0.9896, 0.4472], ["Ga", 0.2324, 0.2231, 0.4484], ["Ga", 0.0016, 0.4855, 0.4546], ["Ga", 0.2568, 0.7847, 0.4451], ["Ga", 0.5037, 0.9833, 0.4424], ["Ga", 0.7675, 0.2888, 0.4424], ["Ga", 0.5098, 0.4987, 0.4422], ["Ga", 0.7241, 0.7325, 0.4383], ["P", 0.1234, 0.368, 0.406], ["As", 0.3818, 0.1278, 0.4024], ["P", 0.1299, 0.8797, 0.3961], ["As", 0.3643, 0.6248, 0.4043], ["P", 0.6297, 0.3807, 0.3963], ["As", 0.875, 0.12, 0.4076], ["P", 0.6239, 0.8717, 0.3955], ["As", 0.8864, 0.623, 0.4048], ["Ga", 0.0023, 0.2455, 0.359], ["Ga", 0.2531, 0.0075, 0.3553], ["Ga", 0.0048, 0.7484, 0.3565], ["Ga", 0.2417, 0.4974, 0.3587], ["Ga", 0.5065, 0.2508, 0.3558], ["Ga", 0.7485, 0.0032, 0.3567], ["Ga", 0.4961, 0.7433, 0.3562], ["Ga", 0.7535, 0.508, 0.3559], ["P", 0.125, 0.125, 0.3116], ["As", 0.375, 0.375, 0.3116], ["P", 0.125, 0.625, 0.3116], ["As", 0.375, 0.875, 0.3116], ["P", 0.625, 0.125, 0.3116], ["As", 0.875, 0.375, 0.3116], ["P", 0.625, 0.625, 0.3116], ["As", 0.875, 0.875, 0.3116], ["Ga", 0.0044, 0.0, 0.2671], ["Ga", 0.2456, 0.25, 0.2671], ["Ga", 0.0044, 0.5, 0.2671], ["Ga", 0.2456, 0.75, 0.2671], ["Ga", 0.5044, 0.0, 0.2671], ["Ga", 0.7456, 0.25, 0.2671], ["Ga", 0.5044, 0.5, 0.2671], ["Ga", 0.7456, 0.75, 0.2671], ["P", 0.125, 0.375, 0.2225], ["As", 0.375, 0.125, 0.2225], ["P", 0.125, 0.875, 0.2225], ["As", 0.375, 0.625, 0.2225], ["P", 0.625, 0.375, 0.2225], ["As", 0.875, 0.125, 0.2225], ["P", 0.625, 0.875, 0.2225], ["As", 0.875, 0.625, 0.2225], ["Ga", 0.0044, 0.25, 0.178], ["Ga", 0.2456, 0.0, 0.178], ["Ga", 0.0044, 0.75, 0.178], ["Ga", 0.2456, 0.5, 0.178], ["Ga", 0.5044, 0.25, 0.178], ["Ga", 0.7456, 0.0, 0.178], ["Ga", 0.5044, 0.75, 0.178], ["Ga", 0.7456, 0.5, 0.178], ["P", 0.125, 0.125, 0.1335], ["As", 0.375, 0.375, 0.1335], ["P", 0.125, 0.625, 0.1335], ["As", 0.375, 0.875, 0.1335], ["P", 0.625, 0.125, 0.1335], ["As", 0.875, 0.375, 0.1335], ["P", 0.625, 0.625, 0.1335], ["As", 0.875, 0.875, 0.1335], ["Ga", 0.0004, 0.0069, 0.0858], ["Ga", 0.2408, 0.247, 0.0884], ["Ga", 0.0019, 0.5015, 0.0865], ["Ga", 0.2374, 0.7547, 0.0896], ["Ga", 0.5061, 0.001, 0.09], ["Ga", 0.751, 0.2437, 0.0889], ["Ga", 0.5069, 0.4974, 0.0904], ["Ga", 0.7483, 0.7492, 0.0893], ["P", 0.1263, 0.3747, 0.0391], ["As", 0.3734, 0.1229, 0.0447], ["P", 0.1232, 0.8715, 0.0394], ["As", 0.3817, 0.6364, 0.0509], ["P", 0.6254, 0.3686, 0.0435], ["As", 0.8858, 0.1455, 0.041], ["P", 0.6246, 0.8732, 0.046], ["As", 0.8804, 0.6354, 0.0391], ["Ga", 0.0478, 0.2895, 0.973], ["Ga", 0.2806, 0.9668, 0.0009], ["Ga", 0.9846, 0.78, 0.9871], ["Ga", 0.2806, 0.4939, 0.009], ["Ga", 0.476, 0.2673, 0.9999], ["Ga", 0.7588, 0.995, 0.0091], ["Ga", 0.5082, 0.7467, 0.0012], ["Ga", 0.7036, 0.5435, 0.0107], ["O", 0.6416, 0.1274, 0.5868], ["O", 0.5944, 0.2691, 0.6478], ["O", 0.2108, 0.8078, 0.5033], ["O", 0.4464, 0.4285, 0.4877], ["Al", 0.9308, 0.3197, 0.7987], ["Al", 0.2224, 0.7268, 0.618], ["Sc", 0.0556, 0.2047, 0.8929], ["N", 0.3119, 0.4503, 0.7877], ["Al", 0.0062, 0.4783, 0.8784], ["Sc", 0.6787, 0.1213, 0.525], ["O", 0.2785, 0.4682, 0.5555], ["Sc", 0.15, 0.9915, 0.7369], ["O", 0.4763, 0.9916, 0.7796], ["O", 0.9804, 0.1507, 0.9487], ["N", 0.1686, 0.5309, 0.8793], ["Al", 0.029, 0.0019, 0.641], ["O", 0.4274, 0.0367, 0.8873], ["O", 0.6599, 0.842, 0.7352], ["Al", 0.2697, 0.4345, 0.9164], ["O", 0.3084, 0.0308, 0.7085], ["O", 0.6969, 0.0529, 0.9555], ["O", 0.133, 0.0981, 0.4716], ["Sc", 0.3768, 0.438, 0.6144], ["Al", 0.913, 0.7301, 0.889], ["Sc", 0.4933, 0.7269, 0.6069], ["Al", 0.2687, 0.7677, 0.8373], ["O", 0.9185, 0.0863, 0.6136], ["Al", 0.7894, 0.3728, 0.5246], ["O", 0.2717, 0.0226, 0.9447], ["O", 0.8473, 0.6372, 0.6182], ["Al", 0.0715, 0.8321, 0.5352], ["O", 0.0582, 0.089, 0.6927], ["O", 0.9094, 0.6905, 0.7715], ["O", 0.9876, 0.3663, 0.9167], ["O", 0.6165, 0.6602, 0.8754], ["Sc", 0.6184, 0.6774, 0.5218], ["O", 0.7253, 0.5042, 0.5455], ["O", 0.3134, 0.0081, 0.5455], ["O", 0.4634, 0.6511, 0.7458], ["O", 0.5081, 0.8309, 0.9002], ["Sc", 0.6102, 0.4262, 0.6749], ["O", 0.8141, 0.1791, 0.6879], ["Al", 0.6982, 0.1638, 0.7257], ["N", 0.0282, 0.4532, 0.8154], ["Al", 0.0984, 0.3174, 0.6019], ["O", 0.0751, 0.994, 0.547], ["O", 0.6879, 0.2786, 0.4944], ["N", 0.416, 0.4486, 0.6883], ["O", 0.7742, 0.4228, 0.6341], ["O", 0.0243, 0.216, 0.8271], ["O", 0.6954, 0.5943, 0.7106], ["O", 0.1595, 0.6886, 0.8076], ["Al", 0.64, 0.9052, 0.6805], ["O", 0.1752, 0.0504, 0.6253], ["O", 0.7776, 0.3075, 0.8164], ["Al", 0.7131, 0.5587, 0.5995], ["O", 0.4106, 0.4119, 0.9763], ["O", 0.878, 0.9062, 0.9788], ["Sc", 0.7746, 0.2239, 0.6222], ["Al", 0.3729, 0.9079, 0.9205], ["O", 0.2186, 0.1339, 0.8717], ["O", 0.4674, 0.1924, 0.9467], ["N", 0.0242, 0.721, 0.9324], ["O", 0.7329, 0.7973, 0.4942], ["O", 0.1034, 0.813, 0.7357], ["O", 0.0538, 0.4665, 0.5888], ["Al", 0.3636, 0.3573, 0.734], ["Al", 0.6531, 0.8127, 0.8758], ["O", 0.8257, 0.4855, 0.7696], ["O", 0.5632, 0.5338, 0.6229], ["Al", 0.6919, 0.5269, 0.8661], ["O", 0.2233, 0.2885, 0.7191], ["O", 0.9628, 0.6036, 0.6941], ["O", 0.1374, 0.7014, 0.5711], ["Al", 0.6309, 0.9458, 0.7777], ["Al", 0.3559, 0.868, 0.5193], ["O", 0.4137, 0.5423, 0.9055], ["N", 0.5868, 0.485, 0.8146], ["O", 0.1978, 0.2826, 0.9407], ["Al", 0.1822, 0.5273, 0.8191], ["O", 0.4379, 0.2235, 0.75], ["Sc", 0.1579, 0.2847, 0.7766], ["Al", 0.9514, 0.1134, 0.559], ["Al", 0.7021, 0.1673, 0.8257], ["Sc", 0.4935, 0.3656, 0.8572], ["O", 0.8759, 0.3893, 0.4752], ["O", 0.3892, 0.8777, 0.4635], ["O", 0.2605, 0.9189, 0.8269], ["O", 0.5276, 0.7773, 0.6727], ["O", 0.979, 0.8648, 0.4839], ["O", 0.9854, 0.2814, 0.7473], ["Al", 0.1397, 0.5482, 0.5493], ["N", 0.594, 0.6167, 0.9745], ["O", 0.3274, 0.8455, 0.613], ["O", 0.0793, 0.5526, 0.4985], ["Al", 0.691, 0.4041, 0.7794], ["Al", 0.3087, 0.9972, 0.6026], ["Sc", 0.8638, 0.019, 0.9276], ["O", 0.3479, 0.6199, 0.6219], ["O", 0.2144, 0.1129, 0.7846], ["Al", 0.9649, 0.221, 0.6954], ["Sc", 0.2504, 0.1715, 0.6661], ["O", 0.3953, 0.8538, 0.9753], ["O", 0.966, 0.7938, 0.8408], ["Al", 0.3662, 0.3589, 0.5268], ["O", 0.1903, 0.674, 0.6712], ["O", 0.2221, 0.5474, 0.9578], ["Sc", 0.9397, 0.4972, 0.6389], ["N", 0.728, 0.0798, 0.7776], ["Al", 0.5213, 0.4962, 0.9443], ["O", 0.6627, 0.3222, 0.7334], ["Al", 0.0553, 0.7394, 0.6883], ["Sc", 0.8548, 0.9503, 0.8325], ["Al", 0.9087, 0.5701, 0.8092], ["O", 0.0854, 0.2129, 0.5591], ["O", 0.5703, 0.0301, 0.4915], ["O", 0.6772, 0.8716, 0.8247], ["O", 0.5546, 0.2011, 0.8457], ["O", 0.0069, 0.9539, 0.7876], ["Al", 0.3147, 0.1708, 0.9182], ["O", 0.8403, 0.0386, 0.5241], ["Sc", 0.3715, 0.0702, 0.8256], ["Al", 0.59, 0.7071, 0.7195], ["O", 0.7488, 0.0842, 0.8715], ["Al", 0.17, 0.6558, 0.9201], ["O", 0.6165, 0.6178, 0.4599], ["O", 0.6555, 0.7064, 0.5821], ["O", 0.3995, 0.6788, 0.8303], ["O", 0.4603, 0.7651, 0.5415], ["Al", 0.4452, 0.0762, 0.7313], ["N", 0.0104, 0.841, 0.6465], ["O", 0.6184, 0.4246, 0.9039], ["O", 0.2861, 0.7654, 0.8968], ["Al", 0.8492, 0.882, 0.5162], ["O", 0.5873, 0.0501, 0.7026], ["O", 0.3502, 0.3184, 0.8876], ["N", 0.8587, 0.5725, 0.8665], ["O", 0.2408, 0.315, 0.6266], ["Al", 0.843, 0.6017, 0.7296], ["O", 0.75, 0.8773, 0.6444], ["O", 0.7981, 0.8437, 0.8956], ["Al", 0.4449, 0.5629, 0.7927], ["Al", 0.5136, 0.1977, 0.6069], ["O", 0.9153, 0.8182, 0.5616], ["O", 0.8438, 0.259, 0.5606], ["Al", 0.0326, 0.7879, 0.7871], ["Sc", 0.5876, 0.11, 0.9092], ["O", 0.3999, 0.1059, 0.6277], ["Al", 0.8687, 0.798, 0.6172], ["Sc", 0.358, 0.6188, 0.6898], ["O", 0.279, 0.2377, 0.506], ["O", 0.4504, 0.31, 0.5731], ["Al", 0.1837, 0.1087, 0.5279], ["Al", 0.4554, 0.6826, 0.8841], ["O", 0.9779, 0.0265, 0.8757], ["Sc", 0.112, 0.0333, 0.8323], ["O", 0.9997, 0.3099, 0.6495]]}, "definitions": "The barrier for holes is the channel's valence edge less the insulator's, and that for electrons is the insulator's conduction edge less the channel's. By our own rule, the glass's valence edge passes over one filled level for every 20 anions, which in oxides usually puts it 0.2 to 0.7 eV under the highest, and with nitrogen can put it further. Its conduction edge passes over up to as many empty levels that are spread over fewer than ten atoms.", "run_times": ["r²SCAN and HSE06 on the channel's crystal in our DFT code (8 atoms): 49 s on 16 vCPUs (AMD EPYC).", "melt, quench and vibrations of the glass with PET-MAD, 6 runs (119 atoms): 2,479 to 2,746 s each on 4 vCPUs (AMD EPYC).", "r²SCAN relaxation of the glass in our DFT code, 6 runs (119 atoms): 122 to 340 s each on 16 vCPUs (AMD EPYC, Intel Xeon).", "levels of the glass in our DFT code, once with HSE06 and twice with dielectric-dependent PBE0, 6 runs (119 atoms): 233 to 469 s each on 16 vCPUs (AMD EPYC, Intel Xeon).", "melt and quench of the insulator on the channel with PET-MAD, 10 runs (245 atoms): 1,205 to 2,861 s each on 16 vCPUs (AMD EPYC).", "r²SCAN relaxation of the stack in our DFT code, 10 runs (245 atoms): 169 to 344 s each on 16 vCPUs (AMD EPYC, Intel Xeon)."]}